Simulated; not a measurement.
{"formula": "Zr2TiInN", "space_group": "P4/mmm", "property": "electric field gradients and quadrupole couplings", "method": {"name": "r²SCAN", "program": "dft", "known_error": "In our tests on 74 crystals, none a known magnet or with a U, 83 quadrupole couplings lay typically 10% from the measured ones, but small ones can be far off, and in four salts with nearly degenerate d orbitals Fe's Mössbauer splittings were mostly 1.6 to 3 times too large."}, "notes": ["The gradients are for atoms at rest. Vzz is the tensor's principal value of largest size. A coupling is the size of eQVzz/h, for the isotope's tabulated quadrupole moment Q (Stone, IAEA, INDC(NDS)-0833, 2021).", "Spin–orbit coupling is left out, which can move the gradients at and beside In. In our tests it moved some heavy elements' by next to nothing, and Bi's in Bi₂Se₃ by over half.", "The gradients are those of the magnetic state, whose order, uneven filling of the orbitals or slight distortion can give a site a gradient or an asymmetry that the structure's symmetry forbids. Where it makes a site's atoms differ, the largest is given. An NQR line leaves out the hyperfine field of that order, which would split it.", "The remaining notes are on the crystal's structure and ground state.", "r²SCAN can give a metal moments that are too large, or that the real one lacks, and can choose the wrong order."], "caution": "Some of these results are doubtful; see the notes after them.", "structure": {"cell": {"a": 4.586, "c": 4.084}, "sites": [["Zr", "2e", 0, 0.5, 0.5], ["Ti", "1a", 0, 0, 0], ["In", "1c", 0.5, 0.5, 0], ["N", "1b", 0, 0, 0.5]], "relaxed_in": "r²SCAN", "starting_structure": "a calculated one from the Alexandria database"}, "values": {"sites": {"Zr": {"Vzz_1e21_V_per_m2": -12.0, "asymmetry": 0.12, "isotope": "91Zr", "quadrupole_coupling_size_MHz": 51.0, "highest_NQR_line_MHz": 15.2}, "Ti": {"Vzz_1e21_V_per_m2": -9.63, "asymmetry": 0.0, "isotope": "49Ti", "quadrupole_coupling_size_MHz": 57.5, "highest_NQR_line_MHz": 12.3}, "In": {"Vzz_1e21_V_per_m2": -2.63, "asymmetry": 0.0, "Vzz_axis": "along c", "isotope": "115In", "quadrupole_coupling_size_MHz": 49.1, "highest_NQR_line_MHz": 8.18}, "N": {"Vzz_1e21_V_per_m2": -2.15, "asymmetry": 0.0, "isotope": "14N", "quadrupole_coupling_size_MHz": 1.06, "highest_NQR_line_MHz": 0.797}}}, "ground_state": {"method": "r²SCAN", "program": "dft", "energy_above_hull_meV_per_atom": 37, "magnetic_order": "antiferromagnetic"}, "notes_on_the_results": {"notes": ["By Löwdin's projections, In's p orbital along the axis of Vzz holds 0.89 electrons, and the two across it 0.91 each on average. These counts move charge from anions to cations, so they compare only between sites with like neighbours, and to about 0.03 electron. In our tests an imbalance of under 0.2 electron followed the gradient poorly.", "At Zr, Ti and N, a coarser mesh of k-points may change the gradient by up to a quarter, or by 0.04 × 10²¹ V/m² where it is small."]}, "run_times": {"this_property": ["r²SCAN single point with electric field gradients, 2 runs (10 atoms, spin-polarised): 24 s (1,152 k-points) and 36 s (2,268 k-points) on 16 vCPUs (AMD EPYC).", "r²SCAN single point (10 atoms, 486 k-points, spin-polarised): 43 s on 4 vCPUs (AMD EPYC).", "Together these used 19 vCPU-minutes."]}}